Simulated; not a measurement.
{"material": "amorphous SiO₂/largely crystalline HfO₂ with an oxide layer of 50% Mg and 50% Sc, at 10.9×10¹⁴ cations/cm²", "family": "thinner and thicker dipole layers between amorphous silica and largely crystalline hafnia", "design": {"dopant": "Sc", "codopant": "Mg", "share": 50, "cations": 12}, "added_cations_1e14_per_cm2": {"Mg": 5.44, "Sc": 5.44}, "method": "Learned potentials made this structure. NEP89 quenched the two films, and PET-MAD relaxed them, and then, with every mass set to 25 u, melted the middle of the stack at 5000 K, held it at 3200 K for 4.5 ps, cooled it to 1400 K in 9 ps and then to 100 K, and relaxed it. r²SCAN at 500 eV (PAW, Γ point, dipole correction) then relaxed it for up to 12 steps, towards 0.12 eV/Å. Atoms tagged 0 stayed where the potentials put them, and those tagged 2 moved as one body. The undoped stacks' and crystalline oxides' values were calculated beforehand in the DFT code, with the same PAW files. A threshold shift is the vacuum step of a blank, which is the same stack with a layer of HfO₂, less this stack's. The blank's layer has as many cations as this one. What HSE06 adds to the blank is taken from a blank with eight. No cell was tested for whether bonds still join the silica to the hafnia.", "check_against_measurements": "At this dose the method failed its check. With La, Al and Y, mean shifts from the blank were 0.37 V off, where predicting no shift gives 0.29, though the three came out in the measured order. From the stack with no layer, which wasn't the check's zero, they were 0.20 V off. The measured values were interpolated or scaled from other doses, and the other elements and quantities are unchecked at this one. Measured with Mg alone, in other stacks: −0.2 V (Ritzenthaler et al., ICICDT 2015) and −0.5 V (Sato et al., VLSI Symposium 2008), both at unknown doses. Measured with Sc alone, in other stacks: −0.05 V for a whole film of its oxide, with fixed charge taken out (Adachi et al., ECS Transactions 11(4), 157, 2007).", "limits": "There is no silicon channel, gate metal or fixed charge, and the layer was put at the interface by hand. The potentials have no explicit long-range electrostatics. PET-MAD's energies favour large dipoles more than r²SCAN's do, so it probably exaggerates differences between layers. The slab's free faces can set its gap. The melt's height is fixed by an assumed volume for each oxide, which the added thickness mostly repeats.", "note": "This is one small glass. Its step scatters from glass to glass by 0.6 to 1.2 V, depending on the layer, so only the mean of many is a prediction. A state's shares are as the DFT code divides it among the atoms, and another division would give other shares.", "zero_of_the_shifts": "The blank only adds HfO₂ to HfO₂, which should shift nothing, yet its vacuum step lies 0.41 ± 0.05 V from that of the stack with no layer, for an unknown cause. So the zero of these shifts is unsure by about that much, and those from the blank were mostly more negative than the measured ones.", "threshold_shift_of_all_cells_V": {"mean": -0.558, "standard_error": 0.078, "cells": 127, "mean_from_the_stack_with_no_layer": -0.146}, "r2SCAN": {"vacuum_step_hafnia_less_silica_eV": -1.218, "slab_gap_eV": 4.049, "highest_filled_state_shares": {"O": 0.95, "Si": 0.0, "Hf": 0.04, "Sc": 0.01, "Mg": 0.0}, "lowest_empty_state_shares": {"O": 0.45, "Si": 0.0, "Hf": 0.54, "Sc": 0.01, "Mg": 0.0}, "threshold_shift_V": -0.758, "largest_force_left_eV_per_angstrom": 0.082, "dopants": {"Mg": {"effective_coordination_number": 4.39, "oxygen_bond_angstrom": 2.032, "share_of_its_oxygens_on_Si": 0.5, "share_of_its_oxygens_on_Hf": 0.54}, "Sc": {"effective_coordination_number": 4.61, "oxygen_bond_angstrom": 2.06, "share_of_its_oxygens_on_Si": 0.66, "share_of_its_oxygens_on_Hf": 0.41}}, "Si_O_Si_bridges": 38, "oxygens_on_one_Si": 20, "O_O_bonds": 0}, "structure_from_the_learned_potentials": {"cell_angstrom": [10.5, 10.5, 29.0], "elements": "O O Si O Si O O O O O Si Si O O O O O O O Si O O Si O O O O O Si O O O O Si O Si O Si O O Si O O O Si O O O Si O Si Si Si Si Si O O O O O O O O O Si Si Si Si O Si O Si Hf O O O Hf Hf O O O O O O Hf Hf O O O O O O O O O O O O O O O Hf Hf O O Hf Hf O O Hf Hf O O O Hf O O Hf Hf Hf O Hf O O O O O Hf O O Hf Hf O Hf O O O O Hf Hf O O Hf Hf Sc O O O O Sc O O Mg Mg O Mg Sc Sc O Sc Mg O O Sc Mg O O O O O Mg", "tags": "000100110111100000111011001101010000010101100100101111111100111110000000112212212121222121111221222222112111122221221122112121122211211112121112111111111111111111111111111", "positions_angstrom": [[3.497, 2.172, 6.168], [4.709, 10.22, 8.495], [0.591, 2.062, 8.53], [7.382, 2.482, 9.406], [2.102, 1.363, 6.178], [1.678, 7.81, 5.071], [0.715, 1.852, 10.13], [5.376, 1.165, 10.646], [9.574, 1.588, 8.187], [8.584, 0.303, 10.331], [6.428, 5.254, 9.901], [8.698, 5.61, 15.564], [6.849, 1.795, 14.858], [1.025, 2.388, 5.513], [9.637, 4.157, 6.261], [4.038, 8.484, 5.723], [7.383, 0.137, 8.137], [5.687, 0.768, 6.328], [4.68, 4.97, 13.57], [5.813, 2.428, 9.733], [10.139, 6.182, 10.34], [10.448, 8.305, 8.803], [4.38, 10.488, 10.045], [7.673, 5.38, 10.829], [1.365, 6.654, 7.451], [8.922, 6.267, 7.882], [8.295, 8.096, 10.019], [2.388, 7.643, 9.723], [2.509, 8.99, 5.829], [7.033, 9.374, 11.946], [2.26, 10.498, 5.303], [2.881, 0.474, 10.307], [4.19, 7.248, 8.099], [8.236, 1.189, 9.005], [9.948, 6.637, 5.536], [6.011, 10.142, 7.47], [7.526, 5.428, 5.842], [3.858, 6.712, 9.616], [5.747, 3.474, 6.243], [2.984, 7.006, 13.315], [4.978, 2.168, 6.783], [1.352, 2.535, 16.458], [9.948, 4.531, 15.595], [4.911, 2.234, 8.426], [9.001, 5.64, 6.39], [5.424, 6.511, 10.044], [5.216, 6.1, 6.203], [1.629, 1.094, 7.727], [1.556, 6.528, 14.031], [0.963, 3.523, 7.89], [4.526, 6.57, 13.642], [9.383, 7.115, 9.258], [5.241, 2.026, 14.733], [1.883, 1.44, 11.178], [8.442, 9.356, 11.092], [3.217, 5.484, 10.498], [5.527, 3.862, 10.473], [0.898, 7.913, 14.635], [6.573, 4.87, 8.296], [2.074, 9.091, 7.381], [4.734, 9.602, 13.41], [4.654, 9.108, 10.844], [2.551, 2.821, 11.626], [5.502, 7.292, 12.574], [5.538, 8.862, 12.201], [6.244, 4.941, 6.689], [4.938, 7.596, 6.731], [1.471, 7.997, 8.376], [6.199, 8.6, 7.003], [1.042, 6.544, 5.852], [1.518, 5.007, 5.568], [0.704, 3.779, 6.288], [9.863, 10.098, 19.469], [0.725, 5.914, 12.795], [6.322, 6.59, 22.114], [9.822, 4.067, 21.924], [5.519, 8.428, 20.019], [8.072, 5.475, 22.406], [8.068, 9.354, 23.86], [1.1, 2.984, 20.32], [6.322, 4.066, 21.923], [5.084, 2.906, 19.906], [2.822, 6.59, 22.116], [6.487, 6.959, 19.14], [4.572, 5.476, 22.406], [1.07, 0.227, 22.392], [8.075, 6.915, 23.926], [10.22, 4.38, 18.318], [9.821, 1.347, 22.106], [3.012, 1.484, 18.688], [8.1, 0.458, 20.291], [8.359, 5.271, 20.14], [4.409, 5.527, 20.248], [4.569, 9.355, 23.864], [4.572, 6.914, 23.929], [10.065, 1.509, 18.714], [6.319, 9.318, 21.911], [4.57, 4.101, 23.875], [9.822, 6.593, 22.104], [4.57, 1.659, 23.921], [9.822, 9.321, 21.909], [6.323, 8.065, 23.497], [7.001, 2.989, 17.077], [4.682, 0.033, 20.311], [2.822, 9.316, 21.91], [9.814, 6.304, 19.003], [9.756, 3.133, 19.826], [6.005, 4.696, 17.699], [9.528, 0.77, 14.668], [1.071, 5.475, 22.405], [9.822, 8.063, 23.491], [1.072, 4.101, 23.877], [1.071, 1.659, 23.923], [9.012, 9.991, 17.298], [2.822, 8.064, 23.497], [2.821, 1.342, 22.105], [4.337, 0.754, 15.339], [0.055, 0.949, 16.717], [9.822, 2.809, 23.504], [6.321, 2.808, 23.503], [7.546, 2.984, 19.099], [1.141, 4.449, 16.759], [8.07, 4.101, 23.879], [0.959, 6.017, 20.273], [2.82, 4.066, 21.921], [3.445, 8.759, 16.64], [6.804, 9.137, 15.999], [4.57, 0.226, 22.391], [1.067, 6.914, 23.927], [6.321, 1.342, 22.108], [6.301, 4.797, 19.616], [2.676, 6.362, 19.36], [8.071, 1.659, 23.925], [3.011, 3.07, 19.821], [1.05, 10.453, 20.393], [2.674, 4.512, 18.363], [9.208, 8.158, 19.202], [1.07, 9.354, 23.863], [1.573, 8.564, 16.544], [8.071, 0.229, 22.391], [4.578, 2.234, 13.279], [3.583, 8.158, 19.408], [6.26, 1.161, 19.59], [2.821, 2.808, 23.501], [7.705, 8.384, 17.646], [8.752, 2.164, 16.579], [6.461, 9.571, 18.794], [8.748, 6.513, 16.981], [4.939, 3.17, 15.878], [4.971, 9.047, 15.443], [1.276, 10.296, 15.443], [0.989, 9.846, 17.967], [2.744, 10.142, 19.505], [3.374, 0.568, 13.556], [9.066, 3.665, 12.865], [5.468, 5.093, 15.724], [4.082, 3.879, 12.009], [8.813, 2.821, 14.514], [5.915, 1.402, 17.628], [9.11, 5.502, 12.306], [3.925, 1.718, 17.034], [9.639, 9.218, 12.161], [1.962, 5.561, 15.28], [0.204, 9.95, 13.661], [1.439, 6.182, 10.993], [7.441, 4.485, 15.556], [1.606, 0.569, 12.559], [1.213, 6.8, 17.815], [8.631, 6.343, 14.147], [4.994, 6.945, 15.152], [7.86, 0.27, 15.805]]}, "structure_after_r2SCAN": {"cell_angstrom": [10.5, 10.5, 29.0], "elements": "O O Si O Si O O O O O Si Si O O O O O O O Si O O Si O O O O O Si O O O O Si O Si O Si O O Si O O O Si O O O Si O Si Si Si Si Si O O O O O O O O O Si Si Si Si O Si O Si Hf O O O Hf Hf O O O O O O Hf Hf O O O O O O O O O O O O O O O Hf Hf O O Hf Hf O O Hf Hf O O O Hf O O Hf Hf Hf O Hf O O O O O Hf O O Hf Hf O Hf O O O O Hf Hf O O Hf Hf Sc O O O O Sc O O Mg Mg O Mg Sc Sc O Sc Mg O O Sc Mg O O O O O Mg", "tags": "000100110111100000111011001101010000010101100100101111111100111110000000112212212121222121111221222222112111122221221122112121122211211112121112111111111111111111111111111", "positions_angstrom": [[3.497, 2.172, 6.168], [4.709, 10.22, 8.495], [0.591, 2.062, 8.53], [7.395, 2.498, 9.382], [2.102, 1.363, 6.178], [1.678, 7.81, 5.071], [0.681, 1.884, 10.121], [5.412, 1.191, 10.633], [9.574, 1.588, 8.187], [8.601, 0.328, 10.328], [6.42, 5.283, 9.885], [8.727, 5.828, 15.378], [6.905, 1.898, 14.533], [1.025, 2.388, 5.513], [9.637, 4.157, 6.261], [4.038, 8.484, 5.723], [7.383, 0.137, 8.137], [5.687, 0.768, 6.328], [4.671, 5.11, 13.462], [5.832, 2.455, 9.721], [10.144, 6.205, 10.294], [10.448, 8.305, 8.803], [4.374, 10.557, 10.027], [7.681, 5.448, 10.773], [1.365, 6.654, 7.451], [8.922, 6.267, 7.882], [8.268, 8.116, 9.984], [2.389, 7.646, 9.715], [2.509, 8.99, 5.829], [7.012, 9.484, 11.891], [2.26, 10.498, 5.303], [2.903, 0.62, 10.25], [4.19, 7.248, 8.099], [8.236, 1.189, 9.005], [9.948, 6.637, 5.536], [6.011, 10.142, 7.47], [7.526, 5.428, 5.842], [3.861, 6.736, 9.608], [5.747, 3.474, 6.243], [3.001, 7.179, 13.156], [4.978, 2.168, 6.783], [1.369, 2.776, 16.195], [9.995, 4.787, 15.415], [4.911, 2.234, 8.426], [9.001, 5.64, 6.39], [5.423, 6.54, 10.038], [5.216, 6.1, 6.203], [1.629, 1.094, 7.727], [1.59, 6.708, 13.896], [0.963, 3.523, 7.89], [4.52, 6.714, 13.526], [9.365, 7.136, 9.234], [5.298, 2.115, 14.55], [1.89, 1.543, 11.138], [8.419, 9.376, 11.053], [3.231, 5.477, 10.445], [5.546, 3.886, 10.465], [0.916, 8.098, 14.479], [6.573, 4.87, 8.296], [2.074, 9.091, 7.381], [4.695, 9.725, 13.351], [4.602, 9.166, 10.813], [2.464, 2.97, 11.559], [5.542, 7.413, 12.498], [5.512, 8.986, 12.155], [6.244, 4.941, 6.689], [4.938, 7.596, 6.731], [1.471, 7.997, 8.376], [6.199, 8.6, 7.003], [1.042, 6.544, 5.852], [1.518, 5.007, 5.568], [0.704, 3.779, 6.288], [9.9, 10.357, 19.209], [0.749, 6.033, 12.713], [6.352, 6.982, 21.84], [9.852, 4.459, 21.65], [5.541, 8.734, 19.792], [8.102, 5.866, 22.132], [8.097, 9.745, 23.586], [1.144, 3.202, 20.156], [6.352, 4.457, 21.648], [5.108, 3.216, 19.651], [2.851, 6.981, 21.842], [6.472, 7.305, 18.818], [4.601, 5.867, 22.132], [1.1, 0.619, 22.118], [8.105, 7.306, 23.652], [10.251, 4.617, 18.163], [9.851, 1.738, 21.832], [3.028, 1.771, 18.449], [8.201, 0.851, 20.033], [8.308, 5.679, 19.916], [4.466, 5.897, 19.992], [4.599, 9.746, 23.59], [4.601, 7.306, 23.655], [10.151, 1.77, 18.426], [6.348, 9.71, 21.637], [4.6, 4.492, 23.601], [9.852, 6.984, 21.83], [4.599, 2.051, 23.647], [9.852, 9.712, 21.635], [6.352, 8.456, 23.223], [7.105, 3.265, 16.893], [4.707, 0.375, 20.049], [2.851, 9.707, 21.636], [9.831, 6.55, 18.809], [9.816, 3.292, 19.62], [6.034, 4.95, 17.459], [9.606, 0.9, 14.502], [1.1, 5.867, 22.131], [9.852, 8.454, 23.217], [1.102, 4.493, 23.603], [1.101, 2.05, 23.649], [9.071, 10.238, 17.103], [2.851, 8.456, 23.223], [2.85, 1.733, 21.831], [4.458, 0.873, 15.292], [0.14, 1.166, 16.458], [9.851, 3.2, 23.23], [6.351, 3.199, 23.228], [7.604, 3.302, 18.897], [1.154, 4.662, 16.577], [8.1, 4.492, 23.605], [1.012, 6.32, 20.03], [2.849, 4.457, 21.647], [3.502, 8.902, 16.51], [6.886, 9.315, 15.819], [4.599, 0.617, 22.116], [1.096, 7.305, 23.652], [6.351, 1.734, 21.834], [6.317, 5.114, 19.367], [2.71, 6.673, 19.098], [8.101, 2.05, 23.651], [3.03, 3.34, 19.597], [1.077, 10.772, 20.121], [2.691, 4.781, 18.164], [9.255, 8.418, 18.986], [1.1, 9.745, 23.589], [1.641, 8.774, 16.349], [8.101, 0.62, 22.117], [4.467, 2.299, 13.188], [3.6, 8.479, 19.205], [6.329, 1.47, 19.382], [2.851, 3.199, 23.226], [7.734, 8.601, 17.483], [8.811, 2.394, 16.335], [6.55, 9.88, 18.637], [8.764, 6.712, 16.808], [5.067, 3.307, 15.67], [5.04, 9.192, 15.329], [1.497, 10.529, 15.158], [1.041, 10.1, 17.7], [2.785, 10.427, 19.292], [3.15, 0.626, 13.765], [9.155, 3.85, 12.694], [5.49, 5.244, 15.511], [4.045, 3.943, 11.959], [8.822, 2.948, 14.275], [6.053, 1.653, 17.426], [9.136, 5.697, 12.199], [4.104, 1.952, 16.902], [9.63, 9.189, 12.088], [2.04, 5.785, 15.154], [0.212, 10.022, 13.51], [1.446, 6.135, 10.912], [7.491, 4.678, 15.33], [1.593, 0.649, 12.472], [1.242, 7.076, 17.598], [8.643, 6.598, 13.988], [4.987, 7.098, 15.029], [7.903, 0.466, 15.63]]}, "run_times": ["melt and quench of 2 cells with the learned potential PET-MAD, 64 runs (171 atoms): 2,186 to 6,576 s each on 4 vCPUs (AMD EPYC, Intel Xeon).", "r²SCAN relaxation, 127 runs (171 atoms): 106 to 808 s each on 16 vCPUs (AMD EPYC, Intel Xeon).", "HSE06 single point, 4 runs (171 atoms): 643 to 748 s each on 16 vCPUs (AMD EPYC)."]}